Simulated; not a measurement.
{"layers_of": "iPr-dad", "formula": "C8H16N2", "series": "Only the coverage changes.", "abbreviations": {"iPr-dad": "1,4-diisopropyl-1,4-diazabutadiene, C8H16N2"}, "face": "δ-Ni₂Si(100)", "about": "Part of a network of reactions for the thermal atomic layer deposition of Ni2Si on itself. The slab was cut from the crystal at rev-vdW-DF2's lattice (a = 5.016, b = 3.715, c = 7.040 Å), and is 6.9 Å thick, with its lowest 44% of atoms held and Ni outermost. In rev-vdW-DF2 it had the lowest surface energy, by only 1 to 3%, of 57 endings of 9 low-index faces that aren't polar, each in its smallest cell, at chemical potentials midway between those of the film's equilibria with its two neighbouring solids. In rev-vdW-DF2's tests of this slab with Cl, CO and an adatom, a finer k-mesh than the energies' moved an energy of adsorption by up to 0.007 eV (0.5%), a wider cell (where the site was the same) by 0.009 eV (0.7%), and more held layers by 0.07 eV (5.0%), where the percentages are of those energies' mean size. The film is taken to be this form of the crystal, though it may grow in another, or be amorphous.", "method": "Plane-wave PAW DFT in our DFT code. rev-vdW-DF2 made the structures and vibrations, from starts that learned potentials proposed, and r²SCAN+rVV10, optB88-vdW and RPBE are single points on those structures. optB88-vdW is close kin to rev-vdW-DF2, so their agreement shows little. RPBE has no dispersion, so it binds large fragments too weakly, to the slab and to each other. A star marks what is adsorbed. Energies are electronic, with no zero-point energy unless they say so. PET-MAD ran with D3 dispersion. The slab is Ni72Si36, with its lowest 48 atoms held, in a cell of 1.57 nm² by 27.5 Å, with a dipole correction. Its k-mesh is 2×2 shifted for structures and 2×2 shifted for energies, which are extrapolated from a Gaussian smearing of 0.2 eV. Each energy had a search for lower electronic states. rev-vdW-DF2's also tested for a magnet, and the other methods have spin only where it found one. Each layer is the lowest that was found with every copy whole and touching the slab, and with no atom of the slab over about 1.8 Å from its site. It has to repeat with the cell, so an order that doesn't fit is missed. Copies may not come within bonding distance, of about 1.25 single bonds, except by metal, Si or B atoms, or as bare P. Nothing here tests a layer against breaking up, or against a compound of the film. The cell holds only a few copies, and some counts can't pack evenly in it. So where the binding jumps, and by how much, depends on the cell as well as on the ligand. ", "known_errors": ["Against 9 binding energies of H, O and small molecules on Ru, Rh and Ir, derived from measurements, the mean absolute error was 0.33 eV (29% of the mean size) in rev-vdW-DF2, 0.49 (43%) in r²SCAN+rVV10, 0.33 (29%) in optB88-vdW and 0.29 (25%) in RPBE. In rev-vdW-DF2, all of them were too strong. RPBE's error is mostly that of NH₃ and two alkanes, which it binds too weakly or not at all. In rev-vdW-DF2, 7 differences between them of over 0.2 eV (0.61 on average) were 25% off, and 100% had the right sign. So rev-vdW-DF2 missed our pass mark (0.2 eV and 25%, with differences under 50% off and 85% right in sign). Trends between faces are barely tested. No measured case had a halogen, a precursor or a large ligand, or was on Mo or a compound.", "Against the 7 densest layers seen in vacuum on Ru and Rh, the mean absolute error was 0.10 of a layer (17% of the mean size) in rev-vdW-DF2, 0.14 (23%) in r²SCAN+rVV10, 0.10 (17%) in optB88-vdW and 0.08 (14%) in RPBE. Ours end where one more molecule binds by under 30 kT, partly at assumed temperatures, and Cl's and Br's were 56% and 31% too dense in rev-vdW-DF2, though slow sticking may limit the measured ones. Against 2 measured falls of binding with coverage on Ru, the mean absolute error was 0.18 eV (41% of the mean size) in rev-vdW-DF2, 0.15 (34%) in r²SCAN+rVV10, 0.18 (40%) in optB88-vdW and 0.07 (16%) in RPBE. So rev-vdW-DF2 met our pass mark (20% in the layers, and 0.2 eV and 50% in the falls). No measured case was of a large ligand, or on Mo or a compound.", "For 42 random fragments and faces, a search twice as long from another seed differed by 0.010 eV a copy on average over 216 counts (4% of their mean change with coverage), and 0.24 at worst, where no atom of the slab had moved by over 0.8 Å. Where one had, it was 0.037 eV a copy on average over 69 counts (11% of their mean change with coverage), and 0.23 at worst.", "In 54 random cases with no spin in the narrower cells, VASP's r²SCAN+rVV10 gave the changes in a copy's mean energy with coverage within 0.011 eV of this program's on average (2.4% of their mean size), and 0.05 eV at worst."], "search": "At each count the learned potential PET-MAD began 80 to 96 relaxations, of ordered and random arrangements and of changes to the lowest. Another learned potential also ranked the lowest, with short anneals. DFT relaxed up to 4 of each count, and a lower one may exist.", "reaction": "iPr-dad(g) → iPr-dad*", "how_to_read": "A further copy's energy is the mean for those added since the row before. Structures have z from the clean slab's highest atom, and leave out H. Distances between copies leave out H.", "clean_face_in_rev-vdW-DF2": {"sides_Å": [[13.18, 0.0], [-5.66, 11.9]], "repeats_of_its_smallest_cell": 6, "work_function_eV": 4.96, "highest_atoms_Å": "Ni 6.89 2.22 -2.36; Ni 10.03 0.23 -2.37; Ni 3.75 4.20 -2.37; Ni 7.51 10.16 -2.36; Ni -2.53 8.17 -2.36; Ni 0.61 6.19 -2.36; Ni 0.63 9.69 -1.86; Ni 3.77 7.70 -1.86; Ni -2.51 11.67 -1.86; Ni 6.91 5.72 -1.86; Ni 10.05 3.74 -1.86; Ni 0.01 1.75 -1.86; Ni 1.92 11.74 -1.32; Ni 5.06 9.75 -1.32; Ni 4.44 1.82 -1.32; Ni 8.20 7.77 -1.32; Ni -1.84 5.79 -1.32; Ni 1.30 3.80 -1.32; Si 8.77 1.71 -0.60; Si 6.25 11.63 -0.61; Si 5.63 3.70 -0.60; Si -3.79 9.65 -0.61; Si -0.65 7.67 -0.60; Si 2.49 5.68 -0.61; Si -0.30 11.70 -0.65; Si 2.84 9.71 -0.65; Si 2.22 1.78 -0.65; Si 5.98 7.73 -0.65; Si 9.12 5.75 -0.65; Si -0.92 3.76 -0.65; Ni -1.53 9.75 -0.70; Ni 1.61 7.76 -0.70; Ni -4.68 11.73 -0.70; Ni 4.75 5.78 -0.70; Ni 7.89 3.80 -0.70; Ni 11.03 1.81 -0.70; Ni 6.54 1.66 0.00; Ni 4.02 11.58 0.00; Ni 3.40 3.64 0.00; Ni 7.16 9.59 0.00; Ni -2.88 7.61 0.00; Ni 0.26 5.63 0.00"}, "layers": [{"copies": 1, "per_nm²": 0.6, "each_further_copy_eV": {"rev-vdW-DF2": -2.68, "r²SCAN+rVV10": -3.12, "optB88-vdW": -2.63, "RPBE": -0.35, "range": "2.77 eV, 126% of their mean size (0.49 eV without RPBE)", "signs": "agree"}, "in_rev-vdW-DF2": {"copies_by_their_bonds": {"C to 1 Ni (×2); N to 1 Ni and 1 Si (×2)": 1}, "bonds_to_the_slab_Å": {"C–Ni": "2.01", "N–Ni": "1.99", "N–Si": "1.88 to 1.89"}, "mean_bader_charge_e": -1.18, "work_function_eV": 4.02, "largest_move_of_a_slab_atom_Å": 0.21, "structure_Å": "C 4.15 1.91 2.86; C 2.96 1.39 2.06; C 1.85 0.83 2.95; N 2.34 2.40 1.13; C 2.11 3.69 1.61; C 0.86 4.48 1.61; N -0.41 4.13 1.13; C -1.59 4.25 2.06; C -1.61 3.02 2.96; C -1.64 5.56 2.85"}}, {"copies": 2, "per_nm²": 1.3, "each_further_copy_eV": {"rev-vdW-DF2": -2.61, "r²SCAN+rVV10": -3.03, "optB88-vdW": -2.6, "RPBE": -0.13, "range": "2.90 eV, 139% of their mean size (0.43 eV without RPBE)", "signs": "agree"}, "mean_of_all_copies_eV": {"rev-vdW-DF2": -2.64, "r²SCAN+rVV10": -3.07, "optB88-vdW": -2.61, "RPBE": -0.24}, "in_rev-vdW-DF2": {"copies_by_their_bonds": {"C to 1 Ni (×2); N to 1 Ni and 1 Si (×2)": 2}, "bonds_to_the_slab_Å": {"C–Ni": "2.01", "N–Ni": "1.99", "N–Si": "1.89"}, "to_the_nearest_other_copy_Å": "4.35", "mean_bader_charge_e": -1.23, "work_function_eV": 3.44, "largest_move_of_a_slab_atom_Å": 0.22, "structure_Å": "C 4.12 1.90 2.89; C 2.95 1.38 2.06; C 1.83 0.78 2.92; N 2.33 2.39 1.14; C 2.10 3.69 1.62; C 0.85 4.48 1.62; N -0.41 4.12 1.14; C -1.59 4.25 2.06; C -1.65 2.99 2.92; C -1.63 5.53 2.89; C 7.87 7.85 2.89; C 6.71 7.33 2.06; C 5.59 6.73 2.91; N 6.09 8.34 1.14; C 5.86 9.64 1.62; C 4.61 10.43 1.62; N 3.35 10.07 1.14; C 2.17 10.20 2.06; C 2.11 8.93 2.92; C 2.13 11.48 2.89"}}, {"copies": 3, "per_nm²": 1.9, "mean_of_all_copies_eV": {"rev-vdW-DF2": -2.1, "r²SCAN+rVV10": -2.4, "optB88-vdW": -2.25, "RPBE": 0.31}, "in_rev-vdW-DF2": {"copies_by_their_bonds": {"C to 1 Ni; N to 1 Ni; N to 1 Si": 1, "C to 1 Ni; H to 1 Ni; N to 1 Ni (×2)": 1, "N to 1 Ni (×2)": 1}, "bonds_to_the_slab_Å": {"C–Ni": "2.00 to 2.03", "H–Ni": "1.82", "N–Ni": "1.86 to 1.98", "N–Si": "1.75"}, "to_the_nearest_other_copy_Å": "3.29 to 3.34", "mean_bader_charge_e": -0.6, "work_function_eV": 3.45, "largest_move_of_a_slab_atom_Å": 0.84, "structure_Å": "C -1.20 10.78 3.07; C -0.07 10.33 2.16; C 1.13 9.84 2.96; N 0.31 11.38 1.21; C 0.80 12.64 1.69; C 2.14 12.90 2.13; N 3.32 12.34 1.86; C 4.41 12.83 2.77; C 4.11 12.58 4.25; C 4.69 14.32 2.53; C 2.04 6.11 3.97; C 2.09 5.73 2.49; C 2.99 4.50 2.32; N 0.72 5.44 2.05; C -0.11 6.49 1.89; C -1.50 6.36 2.34; N -2.53 7.02 1.91; C -3.75 6.96 2.77; C -3.51 7.72 4.08; C -4.21 5.53 3.03; C 7.96 14.06 2.59; C 9.12 13.07 2.67; C 9.64 13.03 4.11; N 8.59 11.79 2.08; C 8.14 10.96 3.01; C 7.24 9.86 2.97; N 6.59 9.33 1.96; C 5.44 8.44 2.35; C 5.94 7.08 2.84; C 4.50 9.10 3.34"}}, {"copies": 4, "per_nm²": 2.5, "mean_of_all_copies_eV": {"rev-vdW-DF2": -1.41, "r²SCAN+rVV10": -1.73, "optB88-vdW": -1.56, "RPBE": 1.07}, "in_rev-vdW-DF2": {"copies_by_their_bonds": {"N to 1 Ni": 1, "C to 1 Ni (×2); N to 1 Ni; N to 1 Si": 1, "C to 1 Ni (×2); N to 1 Ni; N to 1 Ni and 1 Si": 1, "C to 1 Ni; N to 1 Ni": 1}, "bonds_to_the_slab_Å": {"C–Ni": "1.97 to 2.21", "N–Ni": "1.91 to 2.00", "N–Si": "1.76 to 1.96"}, "to_the_nearest_other_copy_Å": "3.06 to 3.19", "mean_bader_charge_e": -0.58, "work_function_eV": 3.42, "largest_move_of_a_slab_atom_Å": 0.45, "structure_Å": "C 5.08 12.74 4.40; C 4.92 12.81 2.88; C 6.27 13.17 2.25; N 4.29 11.65 2.19; C 3.89 10.60 2.83; C 4.00 10.22 4.28; N 2.97 10.25 5.04; C 3.15 9.89 6.45; C 3.35 11.17 7.26; C 1.92 9.13 6.94; C 1.08 8.39 2.30; C 0.46 7.06 2.70; C -0.08 7.07 4.14; N -0.56 6.59 1.73; C -1.75 7.23 1.87; C -3.09 6.80 1.61; N -3.45 5.48 1.18; C -3.62 4.41 2.16; C -2.57 4.47 3.26; C -5.02 4.45 2.76; C 7.28 0.90 3.25; C 6.45 -0.08 2.43; C 5.42 -0.75 3.34; N 5.74 0.57 1.30; C 5.27 1.86 1.55; C 3.82 2.07 1.50; N 3.23 3.13 2.09; C 2.00 2.72 2.80; C 2.42 2.11 4.14; C 1.09 3.90 3.07; C 8.55 9.39 4.30; C 8.31 10.12 2.97; C 9.57 10.80 2.49; N 7.81 9.12 2.02; C 6.47 8.98 2.02; C 5.87 7.66 2.26; N 4.73 7.61 2.85; C 4.17 6.35 3.33; C 3.52 6.66 4.69; C 5.14 5.20 3.46"}}], "denser_layers": "The search stopped once further copies bound over 3.5 eV more weakly than a lone one on PET-MAD. The last rows may lie past any real saturation.", "whether_the_methods_agree_on_further_copies": {"margin_eV": 0.05, "on_each_member's_sign": {"agree": 2, "disagree": 0}, "on_each_pair's_order": {"agree": 0, "disagree": 0, "too_close_to_tell": 1}}, "doubts": ["Some of these results are doubtful; see the notes after them."], "notes_on_the_results": {"doubts": ["With 3 in the cell, atoms of the slab move by up to 0.8 Å, which the listed structures don't show. So those energies include a lifting of atoms or a rebuilding of the face, which wasn't searched for itself. They can lie several eV a cell above the lowest, so no further copy's energy is listed between such a row and the next."]}, "run_times": ["a search for a fragment's layers with the learned potential PET-MAD (264 atoms): 5,631 s on 16 vCPUs (AMD EPYC).", "anneals by molecular dynamics, and relaxations with a learned potential, and not DFT, 4 runs (134 to 212 atoms): 90 to 123 s each on one shared H100.", "relaxations with a learned potential, and not DFT, 4 runs (134 to 212 atoms): 1 to 2 s each on one shared H100.", "rev-vdW-DF2 relaxation of a slab in our DFT code, 17 runs (108 to 212 atoms): 70 to 1,139 s each on 16 vCPUs (AMD EPYC).", "rev-vdW-DF2 single point on a slab in our DFT code, with a search for lower electronic states, 6 runs (108 to 212 atoms): 66 to 956 s each on 16 vCPUs (AMD EPYC).", "r²SCAN+rVV10 single point on a slab in our DFT code, with a search for lower electronic states, 5 runs (108 to 212 atoms): 288 to 457 s each on 16 vCPUs (AMD EPYC).", "optB88-vdW single point on a slab in our DFT code, with a search for lower electronic states, 5 runs (108 to 212 atoms): 68 to 115 s each on 16 vCPUs (AMD EPYC).", "RPBE single point on a slab in our DFT code, with a search for lower electronic states, 5 runs (108 to 212 atoms): 69 to 105 s each on 16 vCPUs (AMD EPYC)."]}